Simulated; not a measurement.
{"formula": "CrNiSi", "space_group": "Pnma", "property": "relaxed structure and formation energy", "method": {"name": "r²SCAN", "program": "dft", "known_error": "On magnetic metals in our tests, it missed measured formation enthalpies by 0.08 eV per atom and volumes by 2% on average."}, "notes": ["A learned potential took the relaxation's first steps, and DFT finished it. No distortion of lower symmetry was looked for, except any that an order of spins or orbitals brings, so the crystal may be unstable against one.", "The hull is built from a list of measured and predicted phases of these elements, in the same method. Most of those were relaxed by a learned potential and then loosely by DFT, which in a few left the potential's cell as it was.", "In our tests the cohesive energies of 22 transition metals missed by 0.4 eV per atom on average, and a compound carries its elements' errors in proportion.", "The states at the Fermi level are averaged over about 0.1 eV.", "Our list of phases has no other structure of this formula, so none was compared.", "r²SCAN puts the magnetic metals Cr, Fe and Co too low in energy beside many of their compounds, so one that has been made can seem unstable, most of all where that element is among its competing phases. In our tests, the formation energies of CoSb, Co₂P, Zr₂Co, HfCo₂, FeGe, FeSi and Cr₃Si lay about 0.1 to 0.2 eV per atom above measured ones, but those of Pt's alloys with Cr or Fe (CrPt₃, FePt, FePt₃ and Fe₃Pt) lay about as far below.", "r²SCAN can give a metal moments that are too large, or that the real one lacks, and can choose the wrong order.", "r²SCAN's large moments on Cr made several metals' volumes over 5% too large in our tests."], "caution": "Some of these results are doubtful; see the notes after them.", "structure": {"cell": {"a": 5.879, "b": 3.684, "c": 6.809}, "sites": [["Cr", "4c", 0.0178, 0.25, 0.1773], ["Ni", "4c", 0.1541, 0.25, 0.5623], ["Si", "4c", 0.2741, 0.25, 0.8768]], "relaxed_in": "r²SCAN", "before_relaxation": {"source": "a calculated one from the Materials Project", "space_group": "Pnma", "cell": {"a": 5.762, "b": 3.619, "c": 6.903}, "sites": [["Cr", "4c", 0.0291, 0.25, 0.181], ["Ni", "4c", 0.147, 0.25, 0.5587], ["Si", "4c", 0.2558, 0.25, 0.8746]]}}, "values": {"formation_energy_eV_per_atom": -0.425, "energy_above_hull_meV_per_atom": 0, "cohesive_energy_eV_per_atom": 4.69, "band_gap_eV": 0.0, "states_at_fermi_level_per_eV_per_atom": 0.45, "unenhanced_sommerfeld_coefficient_mJ_per_K2_per_mol_of_atoms": 1.07, "density_g_per_cm3": 6.25, "volume_Å3_per_atom": 12.29, "magnetic_order": "antiferromagnetic", "kind_of_order_is_decided_in_this_method": true, "net_moment_μB_per_formula_unit": 0.0, "dimensions_of_bonding": 3, "is_polar": false, "nearest_neighbours_Å": {"Ni–Si": 2.25, "Cr–Si": 2.54}, "neighbours": {"Cr": "5 Si (3 at 2.54 and 2 at 2.60 Å), 6 Ni at 2.69 to 2.78 Å and 4 Cr (2 at 3.04 and 2 at 3.10 Å)", "Ni": "4 Si (1 at 2.25 and 3 at 2.27 Å), 6 Cr at 2.69 to 2.78 Å and 2 Ni at 2.72 Å [distorted cuboctahedron]", "Si": "4 Ni (1 at 2.25 and 3 at 2.27 Å) and 5 Cr (3 at 2.54 and 2 at 2.60 Å)"}, "shortest_distances_of_other_pairs_Å": {"Si–Si": 3.41}, "lowest_mixture_of_other_formulas": [{"formula": "Ni2Si", "space_group": "Pnma", "share_of_atoms": 0.5, "formation_energy_eV_per_atom": -0.529, "structure_is_from": "the Materials Project"}, {"formula": "Cr5Si3", "space_group": "P6_3/mcm", "share_of_atoms": 0.333, "formation_energy_eV_per_atom": -0.216, "structure_is_by_analogy": true}, {"formula": "Cr3Si", "space_group": "Pm-3n", "share_of_atoms": 0.167, "formation_energy_eV_per_atom": -0.161, "structure_is_from": "the Materials Project"}], "energy_above_that_mixture_meV_per_atom": -62}, "notes_on_the_results": {"notes": ["The formation energy is relative to antiferromagnetic bcc Cr, ferromagnetic fcc Ni and diamond Si.", "The Cr₅Si₃ in the mixture lies 29 meV per atom below a measured form, which is in space group I4/mcm (COD 1527284).", "The relaxed crystal is itself among the listed phases, one from the Materials Project, and the Materials Project or the COD lists a sample in its space group.", "In its magnetic order, a distortion shifts atoms by up to 0.02 Å, which is averaged out in the structure that is given."]}, "run_times": {"relaxation_and_ground_state": ["r²SCAN single point, 2 runs (12 atoms, spin-polarised): 33 s (72 k-points) and 71 s (288 k-points, light settings) on 4 vCPUs (AMD EPYC).", "r²SCAN single point, 19 runs (spin-polarised): from 17 s (12 atoms, 320 k-points, light settings) to 76 s (24 atoms, 294 k-points) on 16 vCPUs (AMD EPYC), summing to 11 min.", "r²SCAN relaxation, 3 runs (spin-polarised): from 2.4 min (12 atoms, 280 k-points, 9 steps) to 4.0 min (24 atoms, 128 k-points, 5 steps) on 16 vCPUs (AMD EPYC), summing to 9.0 min.", "r²SCAN single point with band energies (24 atoms, 294 k-points, bands at 236 k-points, spin-polarised): 3.4 min on 16 vCPUs (AMD EPYC).", "Together these used 6.3 vCPU-hours."]}}